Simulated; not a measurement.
{"formula": "Cm2O2(CN2)", "space_group": "P-3m1", "property": "electric field gradients and quadrupole couplings", "method": {"name": "r²SCAN", "program": "dft", "known_error": "In our tests on 74 crystals, none a known magnet or with a U, 83 quadrupole couplings lay typically 10% from the measured ones, but small ones can be far off, and in four salts with nearly degenerate d orbitals Fe's Mössbauer splittings were mostly 1.6 to 3 times too large."}, "notes": ["The gradients are for atoms at rest. Vzz is the tensor's principal value of largest size. A coupling is the size of eQVzz/h, for the isotope's tabulated quadrupole moment Q (Stone, IAEA, INDC(NDS)-0833, 2021).", "Spin–orbit coupling is left out, which can move the gradients at and beside Cm. In our tests it moved some heavy elements' by next to nothing, and Bi's in Bi₂Se₃ by over half.", "The gradients are those of the magnetic state, whose order, uneven filling of the orbitals or slight distortion can give a site a gradient or an asymmetry that the structure's symmetry forbids. Where it makes a site's atoms differ, the largest is given. An NQR line leaves out the hyperfine field of that order, which would split it.", "The remaining notes are on the crystal's structure and ground state.", "Nearly all the compounds of Cm from which the hull is built are copies of like elements' compounds, so a missing competing phase is likelier than usual.", "The gap in r²SCAN is typically 20 to 30% too narrow, by our tests.", "With spin–orbit coupling a gap in r²SCAN is usually too narrow, so it needn't be nearer the real one than the gap without.", "r²SCAN can choose the wrong magnetic order, or give one to a crystal that really has none."], "structure": {"cell": {"a": 3.859, "c": 8.29}, "sites": [["Cm", "2d", "1/3", "2/3", 0.3192], ["C", "1a", 0, 0, 0], ["O", "2d", "1/3", "2/3", 0.6021], ["N", "2c", 0, 0, 0.1482]], "relaxed_in": "r²SCAN", "starting_structure": "a calculated one, made by putting other elements into a structure from the Materials Project or the Crystallography Open Database, with its cell estimated from like compounds, by learned potentials and a fit to DFT's volumes"}, "values": {"sites": {"Cm": {"Vzz_1e21_V_per_m2": null}, "C": {"Vzz_1e21_V_per_m2": -4.1, "asymmetry": 0.0}, "O": {"Vzz_1e21_V_per_m2": -0.52, "asymmetry": 0.06, "isotope": "17O", "quadrupole_coupling_size_MHz": 0.324, "highest_NQR_line_MHz": 0.097}, "N": {"Vzz_1e21_V_per_m2": 1.37, "asymmetry": 0.0, "Vzz_axis": "along c (towards a neighbouring C)", "isotope": "14N", "quadrupole_coupling_size_MHz": 0.676, "highest_NQR_line_MHz": 0.508}}}, "ground_state": {"method": "r²SCAN", "program": "dft", "energy_above_hull_meV_per_atom": 0, "magnetic_order": "antiferromagnetic"}, "notes_on_the_results": {"notes": ["In 10²¹ V/m², Vzz comes out as +21.4 (asymmetry 0.00) at Cm. That isn't given as a value, since the f shell may be partly filled, and this calculation can't be relied on for which of its orbitals are filled.", "By Löwdin's projections, N's p orbital along the axis of Vzz holds 1.32 electrons, and the two across it 1.40 each on average. These counts move charge from anions to cations, so they compare only between sites with like neighbours, and to about 0.03 electron. In our tests an imbalance of under 0.2 electron followed the gradient poorly."]}, "run_times": {"this_property": ["r²SCAN single point with electric field gradients (14 atoms, 288 k-points, spin-polarised): 23 s on 16 vCPUs (Intel Xeon).", "r²SCAN single point (14 atoms, 288 k-points, spin-polarised): 26 s on 16 vCPUs (Intel Xeon).", "Together these used 13 vCPU-minutes."]}}